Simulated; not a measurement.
{"formula": "AgCN", "space_group": "R3m", "property": "large polarons", "method": {"name": "r²SCAN+rVV10, by Fröhlich's model and Feynman's solution of it, from the band masses, the Born charges and the vibrations at Γ, with the response to a field in r²SCAN", "program": "dft", "known_error": "In our tests on six simple semiconductors and halides, the electrons' coupling lay within 20% of the value that follows from measurements in five (listed by Devreese, arXiv:cond-mat/0004497) and was half of it in CuCl (whose measured phonon we took from memory), and holes, edges of d or f bands and compounds of Pb, Bi or Po weren't tested."}, "notes": ["Masses are in electron masses, at the polar phonons' energy from each band edge, and α is the Fröhlich coupling. The model leaves out short-range forces, which can trap a carrier whatever its α.", "Here k is in the reciprocal vectors of the cell that is given.", "The remaining notes are on the crystal's structure and ground state.", "The gap in r²SCAN+rVV10 is typically 20 to 30% too narrow, by our tests."], "caution": "Some of these results are doubtful; see the notes after them.", "structure": {"cell": {"a": 5.757, "c": 5.248}, "sites": [["Ag", "3a", 0, 0, 0], ["C", "3a", 0, 0, 0.3851], ["N", "3a", 0, 0, 0.6063]], "relaxed_in": "r²SCAN+rVV10", "starting_structure": "a calculated one from the Materials Project"}, "values": {"electron_frohlich_coupling": 2.53, "electron_polaron_binding_meV": 55, "electron_polaron_mass_m_e": 1.0, "hole_frohlich_coupling": 3.57, "hole_polaron_binding_meV": 78, "hole_polaron_mass_m_e": 2.9, "mean_longitudinal_polar_phonon_meV": 21}, "ground_state": {"method": "r²SCAN+rVV10", "program": "dft", "energy_above_hull_meV_per_atom": 507, "magnetic_order": "none"}, "notes_on_the_results": {"notes": ["ε∞ is 3.61 and ε₀ is 6.09, and 1/ε∞ − 1/ε₀, as a mean over directions, is 0.115. The longitudinal polar modes that screen most lie between 18 and 22 meV.", "Electrons, at the zone-boundary point k = (0, 1, 0.5): the conductivity mass is 0.62, and α uses ⟨√m⟩² = 0.65, over 2 bands. Summed over the polar modes, α is 2.53, and with a mean phonon of 21 meV the length √(ħ/2mω) is 16.8 Å. The polaron is bound by 54.8 meV, and its mass is 1.0. The bands' mixing, which is left out, would make the polaron heavier. By direction and band, the masses run from about 0.33 to 1.4 or more, so one mass stands for them only roughly.", "Holes, at a point near k = (0, 1, 0.09): the conductivity mass is 1.4, and α uses ⟨√m⟩² = 1.4. Summed over the polar modes, α is 3.57, and with a mean phonon of 21 meV the length √(ħ/2mω) is 11.5 Å. The polaron is bound by 78.3 meV, and its mass is 2.9.", "In this method a strain lowers the structure's energy, so it is mechanically unstable, and these values are for it undistorted."]}, "run_times": {"this_property": ["r²SCAN+rVV10 finite-difference Γ-point phonons with their ground state (3 atoms, 6×6×6 k-mesh): 14 s on 4 vCPUs (AMD EPYC).", "r²SCAN DFPT permittivity and Born charges with their ground state (3 atoms, 6×6×6 k-mesh, further k-points of its own for the field's response): 5 s on 4 vCPUs (AMD EPYC).", "r²SCAN+rVV10 single point with band energies, 3 runs (3 atoms, 6×6×6 k-mesh): from 4 s (bands at 71 k-points) to 7 s (bands at 1 k-point) on 4 vCPUs (Intel Xeon), summing to 17 s.", "Together these used 2.4 vCPU-minutes."]}}